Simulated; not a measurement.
{"formula": "C13H13N3O3", "space_group": "P-1", "property": "relaxed structure and formation energy", "method": {"name": "r²SCAN+rVV10", "program": "dft", "known_error": "On molecular and organic crystals with hydrogen in our tests, none with a Hubbard U, it put 14 formation energies 0.1 eV per atom below their measured enthalpies, and made volumes 5% too small, on average. Its competing phases and elements may have used any of our builds. Put on one zero, their energies agreed within 0.13 meV per atom in nine of ten, but about one magnetic run in fifty ended in another state."}, "notes": ["The hull is built from a list of measured and predicted phases of these elements, in the same method. Most of those were relaxed by a learned potential and then loosely by DFT, which in a few left the potential's cell as it was.", "The formation energy leaves out zero-point energy, which matters with so much hydrogen.", "The cohesive energy is relative to free atoms, and not to free molecules.", "An organic compound can lie far above the hull and still keep, since its bonds change only over high barriers.", "The groups are judged by their atoms' distances, and leave out bonds to metals.", "A label such as C1 counts that element's sites, in the structure's order.", "The formation energy is relative to graphite, H₂ molecules, O₂ molecules and N₂ molecules.", "Our list of phases has no other structure of this formula, so none was compared."], "caution": "Some of these results are doubtful; see the notes after them.", "structure": {"cell": {"a": 7.871, "b": 8.094, "c": 10.227, "alpha": 67.89, "beta": 75.48, "gamma": 76.19}, "sites": [["C", "2i", 0.0053, 0.3249, 0.1635], ["C", "2i", 0.1318, 0.7812, 0.8035], ["C", "2i", 0.1568, 0.5181, 0.147], ["C", "2i", 0.2285, 0.1549, 0.0119], ["C", "2i", 0.2484, 0.1509, 0.4342], ["C", "2i", 0.2559, 0.4453, 0.5138], ["C", "2i", 0.2542, 0.0016, 0.3962], ["C", "2i", 0.2692, 0.4101, 0.0727], ["C", "2i", 0.2985, 0.729, 0.7412], ["C", "2i", 0.3955, 0.2397, 0.3873], ["C", "2i", 0.4058, 0.9382, 0.3128], ["C", "2i", 0.4484, 0.9737, 0.733], ["C", "2i", 0.4489, 0.8223, 0.6978], ["H", "2i", 0.0944, 0.9054, 0.8287], ["H", "2i", 0.1306, 0.1974, 0.5006], ["H", "2i", 0.1345, 0.489, 0.4683], ["H", "2i", 0.1392, 0.9335, 0.4325], ["H", "2i", 0.1559, 0.1955, 0.9237], ["H", "2i", 0.2046, 0.0225, 0.0878], ["H", "2i", 0.2344, 0.3393, 0.618], ["H", "2i", 0.2922, 0.5595, 0.5259], ["H", "2i", 0.3224, 0.6035, 0.7193], ["H", "2i", 0.33, 0.0216, 0.798], ["H", "2i", 0.3702, 0.1504, 0.9698], ["H", "2i", 0.4038, 0.4108, 0.0145], ["H", "2i", 0.4085, 0.8223, 0.283], ["O", "2i", 0.0869, 0.7586, 0.2261], ["O", "2i", 0.3518, 0.7063, 0.1037], ["O", "2i", 0.4018, 0.3859, 0.4182], ["N", "2i", 0.0048, 0.5339, 0.7975], ["N", "2i", 0.172, 0.2887, 0.0835], ["N", "2i", 0.2004, 0.6683, 0.1607]], "relaxed_in": "r²SCAN+rVV10", "before_relaxation": {"source": "a measured one from the Crystallography Open Database", "space_group": "P-1", "cell": {"a": 7.934, "b": 8.199, "c": 10.452, "alpha": 68.88, "beta": 75.04, "gamma": 76.18}, "sites": [["C", "2i", 0.0066, 0.3274, 0.1638], ["C", "2i", 0.1299, 0.7796, 0.8004], ["C", "2i", 0.154, 0.5191, 0.1455], ["C", "2i", 0.2289, 0.1561, 0.0155], ["C", "2i", 0.2531, 0.1494, 0.4298], ["C", "2i", 0.2562, 0.442, 0.5106], ["C", "2i", 0.2608, 0.003, 0.3928], ["C", "2i", 0.2672, 0.4127, 0.0723], ["C", "2i", 0.2973, 0.7279, 0.7408], ["C", "2i", 0.3973, 0.2366, 0.3856], ["C", "2i", 0.4129, 0.94, 0.3124], ["C", "2i", 0.4434, 0.9723, 0.7317], ["C", "2i", 0.4464, 0.8227, 0.6968], ["H", "2i", 0.1018, 0.8867, 0.819], ["H", "2i", 0.151, 0.19, 0.4846], ["H", "2i", 0.1522, 0.4786, 0.4701], ["H", "2i", 0.1631, 0.9456, 0.4219], ["H", "2i", 0.1661, 0.186, 0.9409], ["H", "2i", 0.2052, 0.0437, 0.082], ["H", "2i", 0.2378, 0.3458, 0.5961], ["H", "2i", 0.28, 0.5396, 0.5296], ["H", "2i", 0.3198, 0.6187, 0.7261], ["H", "2i", 0.3418, 0.0144, 0.7863], ["H", "2i", 0.3535, 0.1492, 0.9785], ["H", "2i", 0.383, 0.4222, 0.0256], ["H", "2i", 0.4182, 0.8398, 0.2884], ["O", "2i", 0.0822, 0.76, 0.2214], ["O", "2i", 0.3469, 0.7078, 0.1039], ["O", "2i", 0.4031, 0.3852, 0.4154], ["N", "2i", 0.0059, 0.5331, 0.7979], ["N", "2i", 0.1708, 0.2924, 0.0844], ["N", "2i", 0.1974, 0.6697, 0.158]]}}, "values": {"formation_energy_eV_per_atom": -0.096, "energy_above_hull_meV_per_atom": 325, "cohesive_energy_eV_per_atom": 4.89, "band_gap_eV": 1.38, "gap_is_direct": false, "least_direct_gap_eV": 1.39, "density_g_per_cm3": 1.49, "volume_Å3_per_atom": 9.01, "magnetic_order": "none", "covalent_groups_of_non_metals_per_formula_unit": {"C13H13N3O3": 1}, "dimensions_of_bonding": 0, "is_polar": false, "nearest_neighbours_Å": {"C–H": 1.08, "O–N": 1.24, "C–N": 1.33, "C–C": 1.35, "C–O": 1.35}, "neighbours": {"C1 and C3": "2 N at 1.33 to 1.40 Å and 1 C at 1.38 to 1.43 Å", "C2, C5, C7, C9, C11 and C12": "1 H at 1.08 to 1.09 Å and 2 C at 1.35 to 1.44 Å (C–C–C 119 to 128°)", "C4": "3 H at 1.09 Å and 1 N at 1.45 Å", "C6": "3 H at 1.09 Å and 1 O at 1.43 Å", "C8": "1 H at 1.08 Å, 1 N at 1.34 Å and 1 C at 1.38 Å (N–C–C 105°)", "C10": "1 O at 1.35 Å and 2 C at 1.40 and 1.42 Å", "C13": "3 C (1 at 1.40, 1 at 1.42 and 1 at 1.44 Å)", "H1, H2, H3, H4, H5, H6, H7, H8, H9, H10, H11, H12 and H13": "1 C at 1.08 to 1.09 Å", "O1 and O2": "1 N at 1.24 Å", "O3": "2 C at 1.35 and 1.43 Å (118° apart)", "N1": "2 C at 1.33 and 1.35 Å (105° apart)", "N2": "3 C (1 at 1.34, 1 at 1.39 and 1 at 1.45 Å)", "N3": "2 O at 1.24 Å (123° apart) and 1 C at 1.40 Å"}, "lowest_mixture_of_other_formulas": [{"formula": "NH3·H2O", "space_group": "Pbca", "share_of_atoms": 0.438, "formation_energy_eV_per_atom": -0.675}, {"formula": "C", "share_of_atoms": 0.391}, {"formula": "NH4CH2O2N", "space_group": "Ibam", "share_of_atoms": 0.172, "formation_energy_eV_per_atom": -0.731, "structure_is_from": "the Materials Project"}], "energy_above_that_mixture_meV_per_atom": 325}, "measured": ["Measured at 150 K: a = 7.934 Å, b = 8.199 Å, c = 10.452 Å, α = 68.88°, β = 75.04° and γ = 76.18° (Alliouche et al., Acta Crystallographica E, 2014; COD 2239888). The relaxed volume is 4.6% smaller. In the measured cell, the relaxed fractional coordinates put every atom but H within 0.07 Å of its measured place, and every H within 0.22 Å. A measured place of H is often rough, above all where it was found with X-rays, which hardly see H and put it too near the atom that it is bonded to."], "notes_on_the_results": {"notes": ["DFT reaches this structure both by itself and after a learned potential has taken the relaxation's first steps. No distortion of lower symmetry was looked for, except any that an order of spins or orbitals brings, so the crystal may be unstable against one.", "The strongest bonds, judged by their lengths, form separate C₁₃H₁₃O₃N₃ groups, and the shortest contact between those is H–H at 2.04 Å. Between atoms other than H it is C–O at 3.21 Å.", "No moments survive from a start with parallel spins.", "The band gap is indirect, from the zone-boundary point k = (0.5, 0.5, 0) to a point near k = (0.28, 0.43, 0.53). The least direct gap lies at the zone-boundary point k = (0.5, 0.5, 0). Here k is in the reciprocal axes of the conventional cell.", "In our tests on crystals of molecules, so narrow a gap in r²SCAN+rVV10 was typically 25 to 40% narrower than HSE06's, which may itself be too narrow."]}, "run_times": {"relaxation_and_ground_state": ["The learned potential PET-MAD, first guess at the structure, which DFT may not use (64 atoms): 72 s on 4 vCPUs (AMD EPYC).", "r²SCAN+rVV10 single point, 2 runs (64 atoms, 18 k-points, spin-polarised): 11 to 14 s each on 16 vCPUs (AMD EPYC).", "r²SCAN+rVV10 relaxation, 5 runs (64 atoms): from 10 s (18 k-points, 2 steps) to 27 s (80 k-points, 2 steps) on 16 vCPUs (AMD EPYC), summing to 97 s.", "r²SCAN+rVV10 single point with band energies, 2 runs (64 atoms, 18 k-points): 15 s (bands at 38 k-points) and 25 s (bands at 95 k-points) on 16 vCPUs (AMD EPYC).", "Together these used 48 vCPU-minutes."]}}